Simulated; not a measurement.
{"formula": "Ag2TeI4", "space_group": "I4/m", "property": "effective masses", "method": {"name": "r²SCAN+rVV10 without spin–orbit coupling or phonons, as the bare bands' conductivity masses, averaged over each edge's carriers at 300 K", "program": "The DFT code and BoltzTraP2 26.3.1", "known_error": "In our tests against HSE06 with spin–orbit coupling, r²SCAN's mean masses were 8% off for the electrons of 12 semiconductors and 13% off for the holes of nine, which were mostly too light."}, "notes": ["A carrier's mass is the harmonic mean over directions.", "The distance to the next band is the least at one k-point, among the states within 0.1 eV of the edge.", "Spin–orbit coupling on its heavy atoms can change the masses markedly.", "Coordinates of k are in the reciprocal axes of the conventional cell.", "The remaining notes are on the crystal's structure and ground state.", "r²SCAN+rVV10 puts Cu's and Ag's filled d levels too high, so such a compound's gap is typically 1 to 2 eV too narrow, and can close."], "values": {"electron_mass_mₑ": 0.84, "electron_masses_by_direction_mₑ": {"in the ab plane": 0.63, "along c": 2.6}, "electron_density_of_states_mass_mₑ": 2.7, "effective_density_of_conduction_states_at_300_K_per_cm3": 1.1e+20, "conduction_bottom_at": "near k = (0.52, 0.11, 0)", "distance_to_the_next_conduction_band_eV": 0.2, "hole_mass_mₑ": 2.1, "hole_masses_by_direction_mₑ": {"in the ab plane": 1.6, "along c": 6.0}, "hole_density_of_states_mass_mₑ": 4.7, "effective_density_of_valence_states_at_300_K_per_cm3": 2.5e+20, "valence_top_at": "zone-boundary point k = (0.5, 0.5, 0.5)", "distance_to_the_next_valence_band_eV": 0.28}, "structure": {"cell": {"a": 8.018, "c": 7.623}, "sites": [["Ag", "4d", 0, 0.5, 0.25], ["Te", "2a", 0, 0, 0], ["I", "8h", 0.1932, 0.3191, 0]], "relaxed_in": "r²SCAN+rVV10", "starting_structure": "a calculated one from the Alexandria database"}, "ground_state": {"method": "r²SCAN+rVV10", "program": "dft", "energy_above_hull_meV_per_atom": 22, "magnetic_order": "none"}, "run_times": {"this_property": ["r²SCAN+rVV10 single point with band energies, 2 runs (7 atoms, 32 k-points): 4 s (bands at 2 k-points) and 14 s (bands at 36 k-points) on 4 vCPUs.", "r²SCAN+rVV10 single point with band energies, 5 runs (7 atoms, 32 k-points): from 6 s (bands at 266 k-points) to 51 s (bands at 320 k-points) on 16 vCPUs, summing to 99 s.", "BoltzTraP2, band interpolation and Boltzmann transport (7 atoms, 4 bands, 759 irreducible k-points): 22 s on 4 vCPUs (AMD EPYC).", "Together these used 29 vCPU-minutes."]}}